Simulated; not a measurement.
{"formula": "Y2CoIrSi4", "space_group": "Amm2", "property": "relaxed structure and formation energy", "method": {"name": "r²SCAN", "program": "dft", "known_error": "On alloys and other crystals with few anions or none in our tests, it missed measured formation enthalpies by 0.05 eV per atom and volumes by 1.5% on average. Its competing phases and elements may have used any of our builds. Put on one zero, their energies agreed within 0.13 meV per atom in nine of ten, but about one magnetic run in fifty ended in another state."}, "notes": ["A learned potential took the relaxation's first steps, and DFT finished it. No distortion of lower symmetry was looked for, except any that an order of spins or orbitals brings, so the crystal may be unstable against one.", "The values with spin–orbit coupling rest on a further run, with no atom moved. All the others leave it out.", "The hull is built from a list of measured and predicted phases of these elements, in the same method. Most of those were relaxed by a learned potential and then loosely by DFT, which in a few left the potential's cell as it was.", "In our tests the cohesive energies of 22 transition metals missed by 0.4 eV per atom on average, and a compound carries its elements' errors in proportion.", "The states at the Fermi level are averaged over about 0.1 eV.", "A label such as Y1 counts that element's sites, in the structure's order.", "The formation energy is relative to hcp Y (ferromagnetic in r²SCAN, unlike the real metal; the moments lower that metal by about 40 meV per Y atom), ferromagnetic fcc Co (lower in r²SCAN than its usual form), fcc Ir and diamond Si.", "Our list of phases has no other structure of this formula, so none was compared.", "r²SCAN puts the magnetic metals Cr, Fe and Co too low in energy beside many of their compounds, so one that has been made can seem unstable, most of all where that element is among its competing phases. In our tests, the formation energies of CoSb, Co₂P, Zr₂Co, HfCo₂, FeGe, FeSi and Cr₃Si lay about 0.1 to 0.2 eV per atom above measured ones, but those of Pt's alloys with Cr or Fe (CrPt₃, FePt, FePt₃ and Fe₃Pt) lay about as far below."], "values": {"formation_energy_eV_per_atom": -0.87, "energy_above_hull_meV_per_atom": 22, "cohesive_energy_eV_per_atom": 5.72, "band_gap_eV": 0.0, "states_at_fermi_level_per_eV_per_atom": 0.41, "unenhanced_sommerfeld_coefficient_mJ_per_K2_per_mol_of_atoms": 0.96, "density_g_per_cm3": 6.62, "volume_Å3_per_atom": 16.96, "magnetic_order": "none", "formation_energy_with_spin_orbit_eV_per_atom": -0.867, "band_gap_with_spin_orbit_eV": 0.0, "states_at_fermi_level_with_spin_orbit_per_eV_per_atom": 0.41, "dimensions_of_bonding": 3, "is_polar": true, "nearest_neighbours_Å": {"Co–Si": 2.2, "Ir–Si": 2.33, "Y–Si": 3.01}, "neighbours": {"Y1": "10 Si at 3.08 to 3.24 Å and 4 Ir at 3.11 Å", "Y2": "10 Si at 3.01 to 3.13 Å and 4 Co at 3.09 Å", "Co": "5 Si (1 at 2.20, 2 at 2.29 and 2 at 2.30 Å) and 4 Y at 3.09 Å", "Ir": "5 Si (1 at 2.33, 2 at 2.41 and 2 at 2.42 Å) and 4 Y at 3.11 Å", "Si1 and Si4": "2 Co at 2.29 to 2.30 Å, 2 Ir at 2.41 to 2.42 Å, 4 Si at 2.87 Å and 4 Y at 3.01 to 3.24 Å", "Si2": "1 Co at 2.20 Å, 2 Si at 2.42 Å and 6 Y (4 at 3.05 and 2 at 3.20 Å)", "Si3": "1 Ir at 2.33 Å, 2 Si at 2.42 Å and 6 Y (4 at 3.08 and 2 at 3.13 Å)"}, "shortest_distances_of_other_pairs_Å": {"Co–Ir": 3.73}, "lowest_mixture_of_other_formulas": [{"formula": "Y2Co3Si5", "space_group": "C2/c", "share_of_atoms": 0.417, "formation_energy_eV_per_atom": -0.712, "structure_is_from": "the Materials Project"}, {"formula": "Y2IrSi3", "space_group": "P6_3/mmc", "share_of_atoms": 0.375, "formation_energy_eV_per_atom": -1.006, "structure_is_by_analogy": true}, {"formula": "Y2Ir3Si5", "space_group": "Ibam", "share_of_atoms": 0.208, "formation_energy_eV_per_atom": -1.048, "structure_is_from": "the Materials Project"}], "energy_above_that_mixture_meV_per_atom": 22}, "structure": {"cell": {"a": 4.034, "b": 4.074, "c": 16.513}, "sites": [["Y", "2a", 0, 0, 0], ["Y", "2b", 0.5, 0, 0.212], ["Co", "2a", 0, 0, 0.7822], ["Ir", "2b", 0.5, 0, 0.4269], ["Si", "2a", 0, 0, 0.3473], ["Si", "2a", 0, 0, 0.6491], ["Si", "2b", 0.5, 0, 0.5683], ["Si", "2b", 0.5, 0, 0.8475]], "relaxed_in": "r²SCAN", "before_relaxation": {"source": "a calculated one from the Open Quantum Materials Database", "space_group": "Amm2", "cell": {"a": 4.056, "b": 4.078, "c": 16.542}, "sites": [["Y", "2a", 0, 0, 0], ["Y", "2b", 0.5, 0, 0.21], ["Co", "2a", 0, 0, 0.7811], ["Ir", "2b", 0.5, 0, 0.4258], ["Si", "2a", 0, 0, 0.3461], ["Si", "2a", 0, 0, 0.6477], ["Si", "2b", 0.5, 0, 0.5679], ["Si", "2b", 0.5, 0, 0.846]]}}, "notes_on_the_results": {"notes": ["No lower state came from starting with parallel or opposed spins."]}, "run_times": {"relaxation_and_ground_state": ["The learned potential PET-OMat, first guess at the structure, which DFT may not use (8 atoms): 8 s on 4 vCPUs (Intel Xeon).", "r²SCAN single point, 7 runs (8 atoms): from 13 s (280 k-points, light settings) to 27 s (630 k-points) on 4 vCPUs (AMD EPYC), summing to 2.2 min.", "r²SCAN single point, 4 runs (16 atoms, spin-polarised, light settings): from 12 s to 20 s (both of those: 144 k-points) on 16 vCPUs (AMD EPYC), summing to 64 s.", "r²SCAN relaxation, 2 runs (8 atoms): 12 s (270 k-points, 6 steps) and 17 s (630 k-points, 4 steps) on 16 vCPUs (AMD EPYC).", "r²SCAN single point with band energies (8 atoms, 320 k-points, bands at 274 k-points): 10 s on 16 vCPUs (AMD EPYC).", "r²SCAN single point with density of states (8 atoms, 189 k-points, 1,512-point k-mesh for the density of states): 11 s on 16 vCPUs (AMD EPYC).", "r²SCAN+SOC single point with density of states (8 atoms, 189 k-points, 1,512-point k-mesh for the density of states): 30 s on 16 vCPUs (AMD EPYC).", "Together these used 48 vCPU-minutes."]}}